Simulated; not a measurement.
{"material": "amorphous Al₇₀Si₃₀ oxynitride with 17% N", "family": "silicate glasses and oxynitrides", "design": {"base": "Al", "second": "Si", "second_percent": 30, "third": null, "third_percent": 0, "fourth": null, "fourth_percent": 0, "nitrogen": 17}, "nominal_atomic_percent": {"Al": 27.77, "N": 10.26, "O": 50.07, "Si": 11.9}, "method": "One cell of this glass, which learned potentials quenched from the melt and DFT then relaxed. One cell's values scatter about the glass's. Springs kept the hot anions from pairing. So fast a quench leaves more disorder than a real glass has, and the composition may really crystallise or unmix. VASP then calculated the cells in r²SCAN+rVV10 at one k-point, without spin. A cell counts as relaxed if no force is over 0.15 eV/Å. A learned potential proposes how the ions follow a strain or a field, and directions in which it slides are pinned. That can leave one cell's modulus a fifth too high. The moduli are Voigt's averages, an upper bound. Neighbours are counted within 1.32 times the cation's usual distance to its three nearest anions, and their means are over the cations. The mean bond length averages each kind of bond's median. The formation energy is from the elements' crystals and molecules, whose runs had their own cutoff and k-meshes, with no correction. The electrons' responses are plain r²SCAN's. The spectrum is of independent electrons on a finer mesh, with the empty bands raised by HSE06's shift. Tauc's line is fitted where α is 30,000 to 200,000 per cm, and no gap is given where it ends well below the cells' lowest transitions. The index is at 633 nm, from ε∞ in a finite field, with that spectrum's dispersion.", "check_against_measurements": {"summary": "Against measurements on dense films and bulk glasses of oxides and oxynitrides, this method's mean error, and its root-mean-square error in a change, were: density 1% low and 5% (45 cases); Young's modulus 18% low and 21% (29 cases); index 1% high and 3% (34 cases); dielectric constant κ 3% low and 37% (76 cases); Tauc gap 13% low and 23% (31 cases, and 1 with no value). Over amorphous materials of all sorts, they were 1% high and 2% for 50 bond lengths, and 1% high and 13% for 53 coordination numbers. No formation energy or thermal conductivity was compared.", "properties": {"density": {"bar": "met", "least_change_taken_as_resolved": "12%"}, "Young's modulus": {"bar": "missed, with an error in a change of 21% (23% among films), against a bar of 11% and 64% for predicting no change", "least_change_taken_as_resolved": "26%"}, "refractive index": {"bar": "missed, with an error in a change of 4.1% among films, against a bar of 3.5% and 19% for predicting no change", "least_change_taken_as_resolved": "7%"}, "dielectric constant κ": {"bar": "missed, with an error in a change of 37% (45% among films), against a bar of 15% and 90% for predicting no change", "least_change_taken_as_resolved": "45%"}, "Tauc gap": {"bar": "missed, with an error in a change of 23%, against a bar of 9% and 39% for predicting no change", "least_change_taken_as_resolved": "26%"}, "mean bond length": {"bar": "missed, with an error in a change of 2.7% among films, against a bar of 2% and 22% for predicting no change", "least_change_taken_as_resolved": "4%"}, "mean coordination number": {"bar": "missed, with an error in a change of 13% (15% among films), against a bar of 10% and 69% for predicting no change", "least_change_taken_as_resolved": "17%"}}}, "atoms_in_the_cell": {"Al": 28, "N": 10, "O": 51, "Si": 12}, "density_g_per_cm3": 2.898, "youngs_modulus_gpa": 143.345, "mean_coordination": 4.3, "mean_bond_length_angstrom": 1.782, "formation_energy_ev_per_atom": -2.75, "static_dielectric_constant": 7.428, "refractive_index": 1.689, "tauc_gap_ev": 5.164, "bulk_modulus_gpa": 111.377, "shear_modulus_gpa": 55.755, "electronic_dielectric_constant": 2.805, "hse06_gap_between_levels_at_gamma_ev": 4.646, "failures": [], "structure_from_the_learned_potential": {"cubic_cell_side_angstrom": 10.562, "positions_angstrom": {"Al": [[1.892, 0.124, 6.345], [6.585, 6.429, 0.356], [3.579, 2.503, 10.18], [3.665, 3.04, 6.694], [9.746, 9.595, 7.68], [8.79, 5.317, 3.8], [6.402, 8.854, 7.797], [9.159, 1.851, 10.047], [2.206, 5.731, 7.321], [4.439, 5.109, 8.923], [7.626, 0.581, 2.216], [3.583, 7.147, 3.382], [8.988, 8.015, 4.839], [5.004, 0.634, 6.138], [7.603, 5.747, 8.444], [7.631, 1.055, 7.692], [1.91, 0.788, 1.553], [1.884, 5.207, 0.128], [9.707, 7.22, 10.044], [5.955, 8.316, 5.059], [0.224, 3.832, 2.478], [10.082, 9.933, 0.013], [5.833, 3.05, 4.11], [5.256, 1.454, 1.424], [7.432, 3.782, 2.158], [2.639, 3.046, 2.66], [10.221, 0.927, 2.603], [5.989, 2.697, 8.824]], "N": [[6.775, 7.88, 1.382], [6.683, 2.186, 2.332], [10.103, 0.626, 9.016], [9.119, 0.764, 1.052], [8.244, 6.014, 10.225], [0.898, 2.182, 2.243], [10.535, 8.546, 9.144], [9.113, 4.452, 1.898], [1.936, 10.096, 8.079], [3.443, 1.719, 1.487]], "O": [[8.654, 7.026, 3.112], [10.41, 4.46, 4.099], [9.424, 8.383, 0.851], [2.239, 4.028, 6.647], [9.75, 3.494, 10.07], [4.087, 6.223, 1.998], [5.004, 8.415, 3.474], [5.345, 9.44, 6.349], [10.49, 8.548, 4.228], [3.312, 1.312, 6.399], [5.268, 1.954, 10.274], [0.977, 10.239, 2.638], [4.911, 3.98, 5.609], [6.944, 7.247, 7.993], [5.879, 6.594, 5.383], [5.959, 10.411, 1.8], [8.238, 9.612, 2.83], [2.176, 7.984, 2.98], [3.429, 6.172, 4.809], [8.403, 1.782, 6.375], [4.099, 5.81, 7.266], [5.187, 9.091, 9.061], [9.345, 1.254, 4.042], [2.506, 5.323, 9.086], [0.189, 5.849, 0.052], [4.457, 3.743, 2.874], [5.458, 1.479, 4.717], [9.272, 5.63, 7.898], [9.74, 8.019, 6.647], [4.21, 3.277, 8.427], [3.878, 4.276, 0.253], [0.659, 5.55, 6.192], [7.655, 2.056, 9.149], [8.849, 6.2, 5.343], [2.231, 9.791, 4.92], [0.273, 2.65, 5.86], [1.306, 10.466, 0.148], [5.899, 1.424, 7.484], [5.004, 6.611, 9.98], [7.548, 8.826, 5.188], [2.073, 2.022, 9.432], [6.243, 4.888, 1.269], [4.25, 8.722, 0.96], [6.284, 4.54, 8.741], [2.179, 3.569, 4.258], [10.532, 0.159, 6.277], [2.707, 8.001, 9.722], [7.249, 4.294, 3.856], [7.916, 9.89, 7.89], [1.784, 7.422, 7.394], [1.755, 4.514, 1.722]], "Si": [[9.377, 4.841, 0.264], [4.654, 5.644, 5.717], [4.636, 4.79, 1.654], [5.521, 8.845, 1.935], [1.261, 0.654, 9.183], [1.633, 8.482, 8.57], [1.334, 9.073, 3.779], [9.844, 6.375, 6.612], [9.745, 1.478, 5.597], [8.294, 8.213, 2.065], [1.042, 4.007, 5.343], [4.293, 8.168, 9.991]]}}, "structure_relaxed_by_dft": {"cubic_cell_side_angstrom": 10.549, "positions_angstrom": {"Al": [[1.894, 0.12, 6.331], [6.576, 6.427, 0.357], [3.57, 2.5, 10.168], [3.668, 3.028, 6.685], [9.722, 9.576, 7.668], [8.778, 5.309, 3.788], [6.382, 8.844, 7.798], [9.147, 1.851, 10.027], [2.214, 5.737, 7.304], [4.426, 5.101, 8.923], [7.615, 0.583, 2.211], [3.566, 7.129, 3.389], [8.973, 7.997, 4.841], [4.996, 0.621, 6.122], [7.585, 5.734, 8.438], [7.618, 1.055, 7.681], [1.912, 0.777, 1.55], [1.896, 5.213, 0.126], [9.712, 7.229, 10.053], [5.94, 8.299, 5.056], [0.244, 3.831, 2.49], [10.066, 9.93, 0.009], [5.832, 3.032, 4.089], [5.247, 1.454, 1.425], [7.43, 3.781, 2.147], [2.636, 3.029, 2.645], [10.207, 0.931, 2.586], [5.975, 2.691, 8.813]], "N": [[6.764, 7.88, 1.39], [6.681, 2.186, 2.327], [10.088, 0.624, 8.995], [9.106, 0.766, 1.041], [8.246, 6.025, 10.219], [0.903, 2.179, 2.224], [10.523, 8.535, 9.124], [9.115, 4.458, 1.901], [1.943, 10.096, 8.066], [3.438, 1.718, 1.481]], "O": [[8.654, 7.017, 3.103], [10.392, 4.456, 4.107], [9.418, 8.388, 0.857], [2.257, 4.036, 6.624], [9.731, 3.494, 10.058], [4.1, 6.218, 2.012], [4.978, 8.404, 3.484], [5.327, 9.414, 6.351], [10.47, 8.534, 4.235], [3.311, 1.308, 6.379], [5.263, 1.952, 10.264], [0.975, 10.225, 2.641], [4.912, 3.962, 5.602], [6.93, 7.239, 7.996], [5.88, 6.575, 5.361], [5.938, 10.4, 1.829], [8.235, 9.612, 2.836], [2.153, 7.949, 2.971], [3.415, 6.158, 4.818], [8.404, 1.788, 6.377], [4.113, 5.803, 7.266], [5.178, 9.096, 9.065], [9.352, 1.266, 4.037], [2.501, 5.321, 9.066], [0.203, 5.852, 0.049], [4.457, 3.732, 2.869], [5.46, 1.46, 4.702], [9.228, 5.564, 7.861], [9.713, 7.995, 6.649], [4.202, 3.272, 8.415], [3.876, 4.28, 0.244], [0.656, 5.543, 6.197], [7.64, 2.053, 9.134], [8.832, 6.191, 5.327], [2.237, 9.769, 4.908], [0.296, 2.637, 5.867], [1.303, 10.452, 0.142], [5.886, 1.422, 7.466], [4.989, 6.607, 9.978], [7.532, 8.817, 5.173], [2.066, 2.032, 9.418], [6.242, 4.882, 1.258], [4.231, 8.717, 0.969], [6.272, 4.534, 8.753], [2.167, 3.57, 4.232], [10.52, 0.145, 6.27], [2.695, 7.994, 9.711], [7.241, 4.285, 3.85], [7.892, 9.875, 7.874], [1.812, 7.432, 7.362], [1.762, 4.516, 1.714]], "Si": [[9.374, 4.845, 0.262], [4.655, 5.626, 5.712], [4.635, 4.783, 1.651], [5.502, 8.835, 1.948], [1.259, 0.661, 9.167], [1.634, 8.484, 8.547], [1.325, 9.053, 3.771], [9.816, 6.35, 6.607], [9.745, 1.476, 5.595], [8.286, 8.214, 2.07], [1.047, 4.006, 5.34], [4.279, 8.161, 9.986]]}}, "run_times": ["melt and quench on the learned potential PET-MAD-S 1.6 (with VASP's single points, to correct its pressure), 6 runs (98 to 103 atoms): 7,932 to 13,055 s each on 4 vCPUs (AMD EPYC).", "r²SCAN+rVV10 relaxation in VASP, 6 runs (98 to 103 atoms): 253 to 696 s each on 16 vCPUs (AMD EPYC).", "r²SCAN response to a field in VASP, 4 runs (101 to 103 atoms): 329 to 903 s each on 16 vCPUs (AMD EPYC, Intel Xeon).", "r²SCAN+rVV10 force constants in VASP, 4 runs (101 to 103 atoms): 444 to 699 s each on 16 vCPUs (AMD EPYC, Intel Xeon).", "r²SCAN+rVV10 elastic constants in VASP, 6 runs (98 to 103 atoms): 463 to 1,087 s each on 16 vCPUs (AMD EPYC, Intel Xeon).", "HSE06 levels in VASP, 4 runs (101 to 103 atoms): 76 to 168 s each on 16 vCPUs (AMD EPYC, Intel Xeon).", "r²SCAN optical spectrum in VASP, 4 runs (101 to 103 atoms): 399 to 742 s each on 16 vCPUs (AMD EPYC)."]}